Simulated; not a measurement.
{"material": "amorphous Ca₀.₆Sr₀.₄O₁ on GaN", "family": "amorphous insulators on GaN and silicon carbide", "design": {"channel": "GaN", "host": "Ca", "guest": "Sr", "share": 0.4, "nitrogen": 0}, "what": "one cell of amorphous Ca₀.₆Sr₀.₄O₁", "formula": "Ca33Sr22O55", "method": "Quenched from the melt with the learned potential PET-MAD, which also gave the vibrations, and relaxed with its cell in r²SCAN (our DFT code). The gap with vibrations is from one snapshot, so its difference from the gap at rest is noisy. A gap is at Γ. It passes over one filled level for every 20 anions, and up to as many empty ones that are spread over fewer than ten atoms. Our DFT code is version 0.2.0, and VASP is version 6.6.1, in our patched build r10. PET-MAD gives forces in two ways, as the gradient of its energy and by a quicker direct prediction, which needn't agree with it. This cell was quenched with the gradient, and the glasses in the method's own check against measurements with the direct forces. The optical permittivity is from r²SCAN in VASP.", "check_against_measurements": {"summary": "Barriers for holes were compared with 18 photoemission values from three groups, mostly of simple oxides on GaN. A change of insulator within one group's values was 0.63 eV off, against 1.03 eV for predicting no change, but among the metal oxides alone it was hardly better than predicting no change. Barriers for electrons failed the same check (1.6 eV off, no better than no change), and oxynitrides, the interface's own dipole and the other properties are unchecked.", "properties": {"barrier for holes": {"bar": "missed, with an error in a change of 0.63 eV, where 0.5 was allowed and predicting no change gives 1.03", "least_change_taken_as_resolved": "0.65 eV"}}, "failed": {"barrier for electrons": "an error in a change of 1.63 eV, against a bar of 0.50 and 1.60 for predicting no change"}}, "known_limit": "Against 12 measured cases on GaN and SiC, ten of this method's conduction edges were within about 0.8 eV, as often high as low. MgO's was about 3 eV too low, and that of an oxide of Al and Ti 1.5 eV too high. So a change in the barrier for electrons between insulators was no better than predicting none.", "caveats": ["By our own rule, a cell is partly crystallised if its cations' strongest Bragg peak is over half a perfect crystal's. Glassy ones have 0.15 to 0.4 of it, and some lie between.", "The hybrid's gaps of these glasses can miss those of real films by about 2 eV either way. Silica's is 9.9 eV against a measured 8.9 (Afanas'ev and Stesmans, 2000), and MgO's barriers on GaN are 2.3 eV for holes and 0.1 for electrons, against a measured 1.2 and 2.8 (Supardan and colleagues, 2019)."], "quench_ps": 13.8, "partly_crystallised": false, "density_g_cm3": 3.599, "optical_permittivity_zz": 3.398, "gap_ev": {"r2scan": 2.69, "hse06": 3.612, "dielectric_dependent_pbe0": 4.707, "dielectric_dependent_pbe0_with_vibrations": 4.592}, "cations": {"Ca": {"anions_around": 5.091, "median_bond_angstrom": 2.339}, "Sr": {"anions_around": 5.318, "median_bond_angstrom": 2.534}}, "largest_force_left_ev_angstrom": 0.012, "structure_from_learned_potential": {"lattice_angstrom": [[12.546, 0.0, 0.0], [0.0, 12.546, 0.0], [0.0, 0.0, 12.546]], "sites_fractional": [["Ca", 0.9982, 0.2526, 0.3111], ["O", 0.1134, 0.782, 0.881], ["Sr", 0.9398, 0.0255, 0.2295], ["Ca", 0.9426, 0.4401, 0.0613], ["O", 0.2736, 0.8716, 0.7215], ["O", 0.0674, 0.9527, 0.3639], ["O", 0.3318, 0.9588, 0.3486], ["Sr", 0.6878, 0.5245, 0.4309], ["Sr", 0.0945, 0.8034, 0.6851], ["O", 0.6145, 0.7104, 0.7248], ["Sr", 0.0001, 0.7611, 0.406], ["O", 0.0764, 0.2024, 0.466], ["O", 0.6866, 0.5146, 0.8787], ["O", 0.8356, 0.0836, 0.6169], ["Sr", 0.0159, 0.195, 0.9913], ["Ca", 0.2143, 0.0509, 0.7275], ["Sr", 0.2107, 0.8184, 0.2883], ["O", 0.7023, 0.4934, 0.6227], ["Ca", 0.5756, 0.5284, 0.7419], ["Ca", 0.2533, 0.8945, 0.912], ["O", 0.6147, 0.2509, 0.1355], ["Ca", 0.7549, 0.8037, 0.3667], ["Ca", 0.9256, 0.5141, 0.3048], ["O", 0.0495, 0.5634, 0.4331], ["Sr", 0.6695, 0.8693, 0.1527], ["O", 0.313, 0.4376, 0.2094], ["O", 0.3184, 0.6341, 0.9822], ["O", 0.5244, 0.4869, 0.1019], ["O", 0.6611, 0.2435, 0.8423], ["Ca", 0.4305, 0.5754, 0.2495], ["Ca", 0.9642, 0.0483, 0.4839], ["O", 0.4448, 0.223, 0.351], ["O", 0.2648, 0.0698, 0.5549], ["O", 0.9078, 0.3091, 0.6496], ["Ca", 0.4065, 0.3701, 0.449], ["Ca", 0.9733, 0.1636, 0.7226], ["O", 0.38, 0.0835, 0.8133], ["Ca", 0.198, 0.3091, 0.1665], ["O", 0.3092, 0.6586, 0.3525], ["O", 0.1569, 0.7777, 0.5141], ["O", 0.142, 0.0395, 0.9469], ["Ca", 0.6673, 0.5943, 0.1635], ["Ca", 0.287, 0.2073, 0.9137], ["O", 0.125, 0.1485, 0.2141], ["O", 0.8847, 0.1878, 0.1239], ["Ca", 0.2168, 0.2386, 0.5744], ["Ca", 0.6481, 0.399, 0.0131], ["Ca", 0.8942, 0.7101, 0.1495], ["Sr", 0.7681, 0.2837, 0.2405], ["O", 0.6168, 0.9437, 0.3537], ["Ca", 0.4184, 0.7617, 0.0532], ["O", 0.0699, 0.6877, 0.2325], ["O", 0.8501, 0.8654, 0.224], ["Ca", 0.322, 0.4199, 0.6921], ["Ca", 0.4681, 0.0303, 0.9647], ["Ca", 0.1103, 0.3818, 0.8345], ["O", 0.8603, 0.3802, 0.3967], ["Ca", 0.5058, 0.7034, 0.5894], ["O", 0.363, 0.1288, 0.0708], ["O", 0.4125, 0.2761, 0.6023], ["Sr", 0.3018, 0.6731, 0.8004], ["Sr", 0.3578, 0.4549, 0.0063], ["O", 0.9777, 0.6067, 0.0179], ["O", 0.6377, 0.7185, 0.4761], ["O", 0.8455, 0.8453, 0.5212], ["O", 0.8003, 0.6402, 0.3037], ["O", 0.4643, 0.8733, 0.5565], ["O", 0.1775, 0.3255, 0.9925], ["O", 0.5824, 0.0513, 0.6599], ["O", 0.5254, 0.7284, 0.1969], ["O", 0.4327, 0.8634, 0.9081], ["Sr", 0.7714, 0.6797, 0.6193], ["Ca", 0.8704, 0.9206, 0.6785], ["O", 0.7365, 0.7206, 0.065], ["Sr", 0.1479, 0.6905, 0.0539], ["Sr", 0.0245, 0.4003, 0.5298], ["Sr", 0.5097, 0.0951, 0.2182], ["O", 0.1529, 0.2282, 0.7471], ["O", 0.7824, 0.4482, 0.139], ["Sr", 0.7335, 0.1457, 0.0085], ["Sr", 0.7911, 0.2462, 0.5154], ["O", 0.9486, 0.3601, 0.8994], ["O", 0.4042, 0.5749, 0.6655], ["O", 0.2601, 0.8541, 0.0959], ["Sr", 0.9997, 0.6257, 0.8406], ["O", 0.2372, 0.4087, 0.5216], ["Sr", 0.4735, 0.8196, 0.3577], ["Sr", 0.2272, 0.6019, 0.5236], ["Ca", 0.1672, 0.5391, 0.29], ["Ca", 0.4901, 0.2219, 0.7549], ["O", 0.8755, 0.0711, 0.8638], ["O", 0.6107, 0.0155, 0.0593], ["Sr", 0.7934, 0.3849, 0.7807], ["O", 0.3897, 0.3484, 0.8436], ["Ca", 0.7241, 0.1049, 0.7544], ["O", 0.5296, 0.4653, 0.3529], ["Ca", 0.1936, 0.0797, 0.3752], ["Ca", 0.2865, 0.8962, 0.5306], ["Ca", 0.2251, 0.0336, 0.1164], ["Ca", 0.0026, 0.9412, 0.8853], ["O", 0.1615, 0.5392, 0.7512], ["O", 0.0515, 0.4069, 0.22], ["O", 0.8656, 0.1399, 0.3673], ["O", 0.885, 0.7622, 0.7663], ["Ca", 0.4545, 0.9281, 0.7356], ["Sr", 0.4474, 0.1037, 0.503], ["O", 0.038, 0.9815, 0.7066], ["Ca", 0.4883, 0.3484, 0.2192], ["Ca", 0.6404, 0.9292, 0.5313], ["Sr", 0.7239, 0.7004, 0.886]]}, "structure_after_r2scan": {"lattice_angstrom": [[12.214, -0.37, 0.349], [-0.37, 12.254, 0.268], [0.349, 0.268, 12.759]], "sites_fractional": [["Ca", 0.0178, 0.2519, 0.3457], ["O", 0.1211, 0.8112, 0.9089], ["Sr", 0.9645, 0.0304, 0.2196], ["Ca", 0.9702, 0.4248, 0.0702], ["O", 0.2916, 0.8749, 0.7269], ["O", 0.0886, 0.9433, 0.3605], ["O", 0.3608, 0.9508, 0.3517], ["Sr", 0.6802, 0.5166, 0.4422], ["Sr", 0.0966, 0.7519, 0.7306], ["O", 0.5664, 0.6959, 0.7541], ["Sr", 0.0149, 0.7488, 0.426], ["O", 0.0398, 0.1948, 0.5146], ["O", 0.6706, 0.5089, 0.8781], ["O", 0.8224, 0.0395, 0.6074], ["Sr", 0.9927, 0.2073, 0.9421], ["Ca", 0.2154, 0.0409, 0.7186], ["Sr", 0.2243, 0.821, 0.2772], ["O", 0.6918, 0.4851, 0.6324], ["Ca", 0.5462, 0.5084, 0.7431], ["Ca", 0.268, 0.9242, 0.9105], ["O", 0.6215, 0.2325, 0.1413], ["Ca", 0.7695, 0.7989, 0.3667], ["Ca", 0.9317, 0.5085, 0.3115], ["O", 0.0387, 0.5535, 0.4453], ["Sr", 0.6954, 0.857, 0.1367], ["O", 0.314, 0.4385, 0.1995], ["O", 0.3675, 0.6516, 0.9804], ["O", 0.5389, 0.4854, 0.0864], ["O", 0.6336, 0.2119, 0.8672], ["Ca", 0.4342, 0.5796, 0.2253], ["Ca", 0.9637, 0.0161, 0.4752], ["O", 0.4165, 0.2147, 0.3438], ["O", 0.2602, 0.0689, 0.5474], ["O", 0.8522, 0.2637, 0.6659], ["Ca", 0.3969, 0.3781, 0.4278], ["Ca", 0.9805, 0.1482, 0.6883], ["O", 0.3709, 0.1054, 0.8048], ["Ca", 0.194, 0.3122, 0.1501], ["O", 0.3207, 0.6587, 0.3487], ["O", 0.1541, 0.7683, 0.5445], ["O", 0.1418, 0.0687, 0.94], ["Ca", 0.6818, 0.5692, 0.1825], ["Ca", 0.2636, 0.2316, 0.8876], ["O", 0.1396, 0.1534, 0.2337], ["O", 0.8892, 0.1767, 0.102], ["Ca", 0.2095, 0.2416, 0.5653], ["Ca", 0.6666, 0.3837, 0.0186], ["Ca", 0.9181, 0.7035, 0.1553], ["Sr", 0.7854, 0.2676, 0.2361], ["O", 0.6404, 0.9431, 0.3489], ["Ca", 0.4417, 0.8388, 0.0624], ["O", 0.0835, 0.6782, 0.2373], ["O", 0.8672, 0.8618, 0.2113], ["Ca", 0.3048, 0.4199, 0.6827], ["Ca", 0.4807, 0.1001, 0.9593], ["Ca", 0.091, 0.4336, 0.8363], ["O", 0.8555, 0.3653, 0.4079], ["Ca", 0.5064, 0.7169, 0.5963], ["O", 0.3475, 0.2008, 0.0469], ["O", 0.4012, 0.2877, 0.5873], ["Sr", 0.344, 0.6873, 0.7958], ["Sr", 0.3675, 0.4527, 0.9979], ["O", 0.001, 0.5966, 0.0292], ["O", 0.6404, 0.7098, 0.4808], ["O", 0.8565, 0.835, 0.5166], ["O", 0.8025, 0.6309, 0.3042], ["O", 0.4821, 0.8929, 0.5596], ["O", 0.152, 0.3519, 0.981], ["O", 0.5929, 0.1032, 0.6335], ["O", 0.5377, 0.7375, 0.1842], ["O", 0.4537, 0.9124, 0.903], ["Sr", 0.7534, 0.6722, 0.6453], ["Ca", 0.8842, 0.8926, 0.6829], ["O", 0.7533, 0.6973, 0.0502], ["Sr", 0.1692, 0.6903, 0.0472], ["Sr", 0.9919, 0.3954, 0.5506], ["Sr", 0.5202, 0.0653, 0.246], ["O", 0.142, 0.2693, 0.7382], ["O", 0.796, 0.4396, 0.1369], ["Sr", 0.728, 0.1186, 0.014], ["Sr", 0.7781, 0.2073, 0.5093], ["O", 0.9175, 0.3956, 0.8954], ["O", 0.4026, 0.57, 0.6344], ["O", 0.2728, 0.8925, 0.0956], ["Sr", 0.8578, 0.6082, 0.9153], ["O", 0.2196, 0.4056, 0.4845], ["Sr", 0.4908, 0.8019, 0.3636], ["Sr", 0.2289, 0.5984, 0.53], ["Ca", 0.1765, 0.5252, 0.3065], ["Ca", 0.4915, 0.2358, 0.7311], ["O", 0.8678, 0.0684, 0.8618], ["O", 0.5714, 0.9926, 0.0796], ["Sr", 0.7678, 0.3782, 0.7796], ["O", 0.4034, 0.379, 0.8192], ["Ca", 0.7356, 0.1158, 0.7466], ["O", 0.5405, 0.4663, 0.3235], ["Ca", 0.2306, 0.075, 0.366], ["Ca", 0.2903, 0.8902, 0.538], ["Ca", 0.2236, 0.0676, 0.0998], ["Ca", 0.0058, 0.9445, 0.8942], ["O", 0.1817, 0.5651, 0.7379], ["O", 0.0527, 0.3979, 0.2311], ["O", 0.8781, 0.1232, 0.3591], ["O", 0.8936, 0.7282, 0.7592], ["Ca", 0.4656, 0.9563, 0.7335], ["Sr", 0.4504, 0.1122, 0.5032], ["O", 0.0424, 0.9716, 0.7186], ["Ca", 0.4784, 0.3313, 0.2037], ["Ca", 0.6665, 0.9491, 0.5238], ["Sr", 0.5846, 0.6577, 0.9531]]}, "run_times": ["r²SCAN and HSE06 on the channel's crystal in our DFT code (4 atoms): 11 s on 16 vCPUs (Intel Xeon).", "melt and quench of the insulator on the channel with PET-MAD, 10 runs (287 atoms): 620 to 2,067 s each on 16 vCPUs (AMD EPYC, Intel Xeon).", "r²SCAN relaxation of the stack in our DFT code, 10 runs (377 atoms): 573 to 1,447 s each on 16 vCPUs (AMD EPYC, Intel Xeon).", "melt, quench and vibrations of the glass with PET-MAD, on its energy's gradient, 6 runs (110 atoms): 2,946 to 3,278 s each on 4 vCPUs (AMD EPYC).", "r²SCAN relaxation of the glass in our DFT code, 6 runs (110 atoms): 135 to 673 s each on 16 vCPUs (AMD EPYC, Intel Xeon).", "levels of the glass in our DFT code, once with HSE06 and twice with dielectric-dependent PBE0, 6 runs (110 atoms): 306 to 727 s each on 16 vCPUs (AMD EPYC, Intel Xeon)."]}